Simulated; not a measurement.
{"formula": "C4H7BrINS2", "space_group": "Cc", "property": "band gap under pressure", "method": {"name": "r²SCAN+rVV10, from cells of slightly less and more volume with the shape and atoms relaxed, at 0 K", "program": "dft", "known_error": "In our tests of r²SCAN on nine mostly stiff crystals without moments, the gap's dE/d ln V was on average 1.0 eV from the measured one and its dE/dP 7 meV per GPa, though a soft crystal's error per GPa can be many times that."}, "notes": ["Its molecules, chains or layers are only weakly bound to one another, so the modulus, and any slope per GPa, is rough.", "The slopes leave out spin–orbit coupling, which can change them.", "The remaining notes are on the crystal's structure and ground state.", "In a crystal of molecules, the gap in r²SCAN+rVV10 was typically 35 to 45% narrower than by G₀W₀ in our tests."], "caution": "Some of these results are doubtful; see the notes after them.", "structure": {"cell": {"a": 15.274, "b": 5.824, "c": 12.001, "beta": 124.48}, "sites": [["C", "4a", 0, 0.0551, 0], ["C", "4a", 0.0308, 0.2161, 0.116], ["C", "4a", 0.3747, 0.1464, 0.3883], ["C", "4a", 0.398, 0.4084, 0.2474], ["H", "4a", 0.0469, 0.128, 0.2055], ["H", "4a", 0.0684, 0.0131, -0.0028], ["H", "4a", 0.0988, 0.322, 0.1429], ["H", "4a", 0.3144, 0.3819, 0.1677], ["H", "4a", 0.4151, 0.4083, 0.7579], ["H", "4a", 0.4475, 0.3189, 0.2218], ["H", "4a", 0.4645, 0.3943, 0.0041], ["N", "4a", 0.4215, 0.3243, 0.3753], ["S", "4a", 0.2832, 0.0142, 0.7525], ["S", "4a", 0.4179, 0.0913, 0.5539], ["I", "4a", 0.2073, 0.2844, 0.8496], ["Br", "4a", 0.1177, 0.4273, 0.4423]], "relaxed_in": "r²SCAN+rVV10", "starting_structure": "a measured one from the Crystallography Open Database"}, "values": {"gap_slope_with_pressure_meV_per_GPa": -27.3, "gap_slope_with_log_volume_eV": 0.36, "least_direct_gap_slope_with_log_volume_eV": 0.36, "hydrostatic_bulk_modulus_GPa": 13.1}, "ground_state": {"method": "r²SCAN+rVV10", "program": "dft", "energy_above_hull_meV_per_atom": 165, "band_gap_eV": 2.64, "band_gap_with_spin_orbit_eV": 2.6, "magnetic_order": "none"}, "notes_on_the_results": {"notes": ["With 2% less and more volume (steps of 0.02 in ln V), and the shape and atoms relaxed, the pressure changes by +0.28 and −0.24 GPa, which is a bulk modulus of 13.1 GPa. Each 1% of volume changes a by 0.42%, b by 0.17% and c by 0.44%, and the angles too.", "The r²SCAN+rVV10 gap changes by −7 meV when squeezed and by +7 meV when stretched, so dE/d ln V is 0.36 eV and dE/dP is −27.3 meV per GPa.", "The gap stays direct, so the least direct gap has nearly the same slope.", "A slope of under 1 eV in the volume is within the method's error, so even its sign is unsure.", "The remaining notes are on the crystal's structure and ground state.", "Its volume ends 6% smaller than in the measured structure from which it began. The calculation leaves out thermal and zero-point expansion."]}, "run_times": {"this_property": ["r²SCAN+rVV10 relaxation in a fixed cell, 9 runs (32 atoms, 108 k-points): from 22 s (1 step) to 1.7 min (7 steps) on 16 vCPUs (Intel Xeon), summing to 9.7 min.", "r²SCAN+rVV10 single point with band energies, 3 runs (32 atoms, 24 k-points, bands at 28 k-points): 14 to 23 s each on 16 vCPUs (Intel Xeon), summing to 53 s.", "Together these used 2.8 vCPU-hours."]}}